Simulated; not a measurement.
{"series": "Ions by the loss of Cp from MCp2(SH), in the gas", "what_changes": "the central atom, M", "about": "These values are gathered from the members' own records, and the series may have further members that aren't given here. A pair of members is compared in the methods that have both. The methods disagree on it if two put it in opposite orders, each by more than any stated margin, and it's otherwise too close to tell if one is within that margin. Signs are counted likewise. A percentage is null where the mean size is within the margin. Agreement between methods doesn't show that they're right.", "quantities": [{"quantity": "the threshold at 0 K of dissociative attachment, with the electron on what is lost, in eV", "methods_and_checks": ["A threshold is the least energy that an electron has to bring for the parts at rest, with no barrier or resonance calculated, and a negative one means that the step gives out energy. Single points in PySCF, in a triple-zeta basis with diffuse functions (quadruple zeta for CCSD(T)), on ωB97X-D3(BJ) structures, with a shared spin–orbit shift and, unless the value is vertical, zero-point energy. A member may never have been made. Each ion has the lowest form that any start reached. Other isomers weren't searched for, and may lie lower. Thresholds of attachment aren't checked against measurements."], "members": [{"member": "e⁻ + ScCp2(SH) → ScCp(SH) + Cp⁻", "ωB97M-V": 2.53, "PBE0-D3(BJ)": 2.54, "r²SCAN-D4": 2.56, "B2GP-PLYP-D3(BJ)": 2.82}, {"member": "e⁻ + YCp2(SH) → YCp(SH) + Cp⁻", "ωB97M-V": 2.95, "PBE0-D3(BJ)": 2.81, "r²SCAN-D4": 2.79, "B2GP-PLYP-D3(BJ)": 2.97}, {"member": "e⁻ + LaCp2(SH) → LaCp(SH) + Cp⁻", "ωB97M-V": 2.79, "PBE0-D3(BJ)": 2.59, "r²SCAN-D4": 2.5, "B2GP-PLYP-D3(BJ)": 2.81}], "agreement": {"margin": 0.05, "all methods": {"on_each_member's_sign": {"agree": 3, "disagree": 0}, "on_each_pair's_order": {"agree": 2, "disagree": 1}}, "PBE0-D3(BJ) against ωB97M-V": {"on_each_member's_sign": {"agree": 3, "disagree": 0}, "on_each_pair's_order": {"agree": 2, "disagree": 0, "too_close_to_tell": 1}, "mean_difference": -0.11, "mean_absolute_difference_as_percent_of_the_mean_size": 4.2, "mean_absolute_difference_in_changes_between_members_as_percent_of_their_mean_size": 50.0}, "r²SCAN-D4 against ωB97M-V": {"on_each_member's_sign": {"agree": 3, "disagree": 0}, "on_each_pair's_order": {"agree": 2, "disagree": 1}, "mean_difference": -0.14, "mean_absolute_difference_as_percent_of_the_mean_size": 5.8, "mean_absolute_difference_in_changes_between_members_as_percent_of_their_mean_size": 76.2}, "B2GP-PLYP-D3(BJ) against ωB97M-V": {"on_each_member's_sign": {"agree": 3, "disagree": 0}, "on_each_pair's_order": {"agree": 2, "disagree": 0, "too_close_to_tell": 1}, "mean_difference": 0.11, "mean_absolute_difference_as_percent_of_the_mean_size": 4.0, "mean_absolute_difference_in_changes_between_members_as_percent_of_their_mean_size": 64.3}}}, {"quantity": "the threshold at 0 K of dissociative ionisation, in eV", "methods_and_checks": ["A threshold is the least energy that an electron has to bring for the parts at rest, with no barrier or resonance calculated, and a negative one means that the step gives out energy. Single points in PySCF, in a triple-zeta basis with diffuse functions (quadruple zeta for CCSD(T)), on ωB97X-D3(BJ) structures, with a shared spin–orbit shift and, unless the value is vertical, zero-point energy. A member may never have been made. Each ion has the lowest form that any start reached. Other isomers weren't searched for, and may lie lower. The check that follows covers only the members that are marked as within it. On 16 measured thresholds of dissociative ionisation (of halomethanes, three hydrides and three carbonyls), ωB97M-V is off by a mean of 0.25 eV (2.1%), which passes the limit of 3% that was set beforehand, as do its trends."], "members": [{"member": "e⁻ + ScCp2(SH) → ScCp(SH)⁺ + Cp + 2 e⁻", "ωB97M-V": 10.28, "PBE0-D3(BJ)": 10.17, "r²SCAN-D4": 10.11, "B2GP-PLYP-D3(BJ)": 10.47}, {"member": "e⁻ + YCp2(SH) → YCp(SH)⁺ + Cp + 2 e⁻", "ωB97M-V": 10.13, "PBE0-D3(BJ)": 9.97, "r²SCAN-D4": 9.91, "B2GP-PLYP-D3(BJ)": 10.27}, {"member": "e⁻ + LaCp2(SH) → LaCp(SH)⁺ + Cp + 2 e⁻", "ωB97M-V": 9.51, "PBE0-D3(BJ)": 9.33, "r²SCAN-D4": 9.24, "B2GP-PLYP-D3(BJ)": 9.65}], "agreement": {"margin": 0.05, "all methods": {"on_each_member's_sign": {"agree": 3, "disagree": 0}, "on_each_pair's_order": {"agree": 3, "disagree": 0}}, "PBE0-D3(BJ) against ωB97M-V": {"on_each_member's_sign": {"agree": 3, "disagree": 0}, "on_each_pair's_order": {"agree": 3, "disagree": 0}, "mean_difference": -0.15, "mean_absolute_difference_as_percent_of_the_mean_size": 1.5, "mean_absolute_difference_in_changes_between_members_as_percent_of_their_mean_size": 9.1}, "r²SCAN-D4 against ωB97M-V": {"on_each_member's_sign": {"agree": 3, "disagree": 0}, "on_each_pair's_order": {"agree": 3, "disagree": 0}, "mean_difference": -0.22, "mean_absolute_difference_as_percent_of_the_mean_size": 2.2, "mean_absolute_difference_in_changes_between_members_as_percent_of_their_mean_size": 13.0}, "B2GP-PLYP-D3(BJ) against ωB97M-V": {"on_each_member's_sign": {"agree": 3, "disagree": 0}, "on_each_pair's_order": {"agree": 3, "disagree": 0}, "mean_difference": 0.157, "mean_absolute_difference_as_percent_of_the_mean_size": 1.6, "mean_absolute_difference_in_changes_between_members_as_percent_of_their_mean_size": 6.5}}}, {"quantity": "the threshold at 0 K of dissociative attachment, with the electron on what remains, in eV", "methods_and_checks": ["A threshold is the least energy that an electron has to bring for the parts at rest, with no barrier or resonance calculated, and a negative one means that the step gives out energy. Single points in PySCF, in a triple-zeta basis with diffuse functions (quadruple zeta for CCSD(T)), on ωB97X-D3(BJ) structures, with a shared spin–orbit shift and, unless the value is vertical, zero-point energy. A member may never have been made. Each ion has the lowest form that any start reached. Other isomers weren't searched for, and may lie lower. Thresholds of attachment aren't checked against measurements."], "members": [{"member": "e⁻ + ScCp2(SH) → ScCp(SH)⁻ + Cp", "note": "The methods disagree on the spin of ScCp(SH)⁻: the triplet is lower in PBE0-D3(BJ) and r²SCAN-D4, by up to 0.05 eV. The relaxed ScCp(SH)⁻ is taken as the singlet in every method.", "ωB97M-V": 3.67, "PBE0-D3(BJ)": 3.69, "r²SCAN-D4": 3.61, "B2GP-PLYP-D3(BJ)": 3.88}, {"member": "e⁻ + YCp2(SH) → YCp(SH)⁻ + Cp", "ωB97M-V": 3.87, "PBE0-D3(BJ)": 3.8, "r²SCAN-D4": 3.61, "B2GP-PLYP-D3(BJ)": 3.95}, {"member": "e⁻ + LaCp2(SH) → LaCp(SH)⁻ + Cp", "ωB97M-V": 3.77, "PBE0-D3(BJ)": 3.53, "r²SCAN-D4": 3.37, "B2GP-PLYP-D3(BJ)": 3.84}], "agreement": {"margin": 0.05, "all methods": {"on_each_member's_sign": {"agree": 3, "disagree": 0}, "on_each_pair's_order": {"agree": 1, "disagree": 1, "too_close_to_tell": 1}}, "PBE0-D3(BJ) against ωB97M-V": {"on_each_member's_sign": {"agree": 3, "disagree": 0}, "on_each_pair's_order": {"agree": 2, "disagree": 1}, "mean_difference": -0.0967, "mean_absolute_difference_as_percent_of_the_mean_size": 2.9, "mean_absolute_difference_in_changes_between_members_as_percent_of_their_mean_size": 130.0}, "r²SCAN-D4 against ωB97M-V": {"on_each_member's_sign": {"agree": 3, "disagree": 0}, "on_each_pair's_order": {"agree": 1, "disagree": 1, "too_close_to_tell": 1}, "mean_difference": -0.24, "mean_absolute_difference_as_percent_of_the_mean_size": 6.4, "mean_absolute_difference_in_changes_between_members_as_percent_of_their_mean_size": 170.0}, "B2GP-PLYP-D3(BJ) against ωB97M-V": {"on_each_member's_sign": {"agree": 3, "disagree": 0}, "on_each_pair's_order": {"agree": 2, "disagree": 0, "too_close_to_tell": 1}, "mean_difference": 0.12, "mean_absolute_difference_as_percent_of_the_mean_size": 3.2, "mean_absolute_difference_in_changes_between_members_as_percent_of_their_mean_size": 70.0}}}]}